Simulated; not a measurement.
{"formula": "TeO3", "space_group": "R-3c", "property": "point defect", "of": {"defect": "As on Te's site"}, "method": {"name": "HSE06 supercell at one k-point, with the atoms held where r²SCAN left them after a search in PBEsol, and corrected for its size", "program": "VASP 6.6.1, with our DFT code for the band gap and the permittivities, and pydefect 0.10.1 for the correction", "known_error": "Only two deep acceptors' levels were checked, which were 0.06 and 0.13 eV deeper than measured."}, "notes": ["Charges from +3 to −1 were calculated, in a supercell of 64 atoms whose images lie 9.9 Å apart. There, at one mean-value k-point, away from Γ, VASP relaxed 15 defect structures with PBEsol, and then, with r²SCAN, the best at each charge that the defect held. A relaxation stops, often at its first step in the second functional, once it is predicted to gain under 4 meV more in the first or 8 meV in the second, and that gain is counted. One that runs out of steps may have up to 50 meV left. The size correction (after Kumagai and Oba) uses a static permittivity of 11.6 to 14.7 by axis.", "VASP then ran HSE06 on six of the defect's structures and on the perfect cell, with the atoms held. Those are the states that were stable in r²SCAN or might become so, and the hybrid hasn't tested any other charge. The valence-band top is the perfect cell's highest level, moved by r²SCAN's step from its k-point to the true top, and the gap of 2.9 eV is HSE06's by our DFT code. These values leave out spin–orbit coupling, which hardly changes the ground state's gap.", "Only the nearest neighbours are listed, so longer bonds may be left out.", "The remaining notes are on the crystal's structure and ground state.", "The gap in r²SCAN is typically 20 to 30% too narrow, by our tests."], "caution": "Some of these results are doubtful; see the notes after them.", "values": {"host_band_gap_eV": 2.93, "stable_charges": null, "transition_levels": [{"charges": "+2/0", "above_valence_band_eV": null, "below_conduction_band_eV": null}, {"charges": "0/-1", "above_valence_band_eV": 1.05, "below_conduction_band_eV": 1.88}]}, "structure": {"cell": {"a": 4.945, "c": 13.079}, "sites": [["Te", "6b", 0, 0, 0], ["O", "18e", 0.3644, 0, 0.25]], "relaxed_in": "r²SCAN", "starting_structure": "a measured one from the Crystallography Open Database"}, "ground_state": {"method": "r²SCAN", "program": "our DFT code", "energy_above_hull_meV_per_atom": 0, "magnetic_order": "none"}, "notes_on_the_results": {"notes": ["The study in r²SCAN has these doubts. The closed shell at a charge of +1 came out unstable beside a stable open one, from whose structure it wasn't started. So a lower form or spin of it may have been missed, and its energy and levels aren't settled. The hybrid ran only on its structures, so a level beside a charge of +1 isn't settled here either.", "As the Fermi level rises through the gap, the defect's charge seems to go from +2 to 0, then −1. (+2/0) isn't settled, and came out 0.96 eV above the valence-band top and 1.97 eV below the conduction-band bottom. It takes more than one electron at once (negative U), and there the charge +1 lies 0.23 eV higher. (0/−1) lies 1.05 eV above the valence-band top and 1.88 eV below the conduction-band bottom.", "Counting from the valence-band top, the study from r²SCAN's energies, in the same gap, has (+3/+2) at 0.17 eV; (+2/0) at 0.94 eV; (0/−1) at 1.18 eV. Not all of that study's levels are settled.", "At a charge of −1, it has 6 O at 1.84 Å, where Te had 6 O at 1.92 Å. At a charge of 0, with one unpaired electron and 73% of the atoms' spin on one O, it has 6 O at 1.78 to 1.95 Å, where Te had 6 O at 1.92 Å. At a charge of +2, with one unpaired electron and 87% of the atoms' spin on two O, it has 5 O at 1.70 to 1.90 Å, where Te had 6 O at 1.92 Å, and lies 0.5 Å off the site, and one O atom has moved 1.2 Å off its site.", "At a charge of +2, HSE06 leaves a force of 2.5 eV/Å, net of any in the perfect cell, on an atom, so that state might gain up to some tenths of an eV by relaxing.", "HSE06 often makes so wide a gap too narrow, by a few tenths of an eV or, in the widest, by over 2 eV, so levels may lie further from one edge or both than is given, and one just inside the true gap may be missed."]}, "run_times": {"this_property": ["Our DFT code, r²SCAN single point (8 atoms, 100 k-points): 5 s on 4 vCPUs (AMD EPYC).", "Our DFT code, HSE06 single point with band energies (8 atoms, 100 k-points, bands at 2 k-points): 22 s on 16 vCPUs (AMD EPYC).", "Our DFT code, r²SCAN single point with band energies (8 atoms, 6×6×6 k-mesh, bands at 4 k-points): 5 s on 4 vCPUs (AMD EPYC).", "Our DFT code, r²SCAN DFPT Γ-point phonons, permittivity and Born charges with their ground state (8 atoms, 196 k-points, 196-point k-mesh for the density and further k-points of its own for the field's response): 22 s on 16 vCPUs (AMD EPYC).", "pydefect, finite-size charge corrections, 27 runs: 2 to 3 s each on 4 vCPUs (AMD EPYC), summing to 65 s.", "Its runs, timed or not, include those on the perfect crystal, and the semilocal search for the defect's structures."]}}